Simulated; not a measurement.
{"formula": "NaClO3", "space_group": "P2_13", "property": "the cohesive energy", "method": {"name": "diffusion Monte Carlo on cohesion, starting from the crystal as relaxed in r²SCAN", "program": "QMCPACK 4.4.0; Quantum ESPRESSO 7.5", "as_run": ["QMCPACK calculated the energy by diffusion Monte Carlo, with the nodes of LDA's orbitals, for the structure that r²SCAN relaxed, and moved no atom."], "by_quantity": ["cohesive energy: diffusion Monte Carlo"], "in_general": "Fixed-node diffusion Monte Carlo on LDA's orbitals with ccECP pseudopotentials, extrapolated from two supercells and two time steps, without vibrations or spin–orbit coupling. In our tests this set-up missed twelve simple crystals' measurements without zero-point energy (Goldzak et al., 2022) by 0.05 eV per atom on average and 0.12 at most. r²SCAN's average was 0.06. This set-up missed some compounds of Ti or later groups' metals by up to 0.8. Quantum ESPRESSO gives the crystal's orbitals and size corrections, and QMCPACK its energy. The free atoms are QMCPACK's on PySCF's orbitals, or PySCF's alone for H, Li, Be, Na and Mg. Our own scripts extrapolate the energies.", "caveats": ["The error is that of the walks' statistics and of the extrapolation from two supercells to an endless crystal, with an allowance for the fixed nodes and the pseudopotentials. That allowance, 0.06 eV per atom, mostly cancels between two forms of one formula. But a run scatters by about 0.02, or about its statistical error where that is larger, and such scatter doesn't cancel."]}, "notes": ["QMCPACK calculated the energy by diffusion Monte Carlo, with the nodes of LDA's orbitals, for the structure that r²SCAN relaxed, and moved no atom.", "The error is that of the walks' statistics and of the extrapolation from two supercells to an endless crystal, with an allowance for the fixed nodes and the pseudopotentials. That allowance, 0.06 eV per atom, mostly cancels between two forms of one formula. But a run scatters by about 0.02, or about its statistical error where that is larger, and such scatter doesn't cancel. The statistical error is a chosen aim, which longer walks would lower."], "caution": "Some of these results are doubtful; see the notes after them.", "structure": {"cell": {"a": 6.539}, "sites": [["Na", "4a", 0.0692, 0.0692, 0.0692], ["Cl", "4a", 0.4152, 0.4152, 0.4152], ["O", "12b", 0.0007, 0.1993, 0.4063]], "relaxed_in": "r²SCAN", "starting_structure": "a measured one from the Crystallography Open Database"}, "values": {"cohesive_energy_by_diffusion_Monte_Carlo_in_eV_per_atom": 2.77, "correction_by_diffusion_Monte_Carlo_to_the_cohesive_energy_in_eV_per_atom": -0.14}, "notes_on_the_results": {"notes": ["Cohesive energy by diffusion Monte Carlo: 2.77 ± 0.08 eV per atom, from free atoms with the same pseudopotentials, without zero-point motion.", "r²SCAN itself gives 2.91 eV per atom, so the correction by diffusion Monte Carlo is −0.14 ± 0.08.", "The walks were in supercells of 20 and 60 atoms at a time step of 0.025 Ha⁻¹, and in the smaller at 0.05 too. Their cohesive energies were first corrected in LDA, by +0.003 and +0.000 eV per atom for their k-points, and by −0.286 and −0.095 for their size, after Kwee, Zhang and Krakauer (2008). The extrapolation to an endless crystal then changes the larger's by +0.033, and that to no time step by −0.057. The walks' statistics alone give an error of 0.017. In our tests this set-up bound two salts with bonds of Cl to O too weakly, by 0.08 eV per atom, and bonds of Cl to F may be alike, so the cohesive energy of NaClO₃ may be too low by about that much."], "on_the_method": {"caveats": ["The walks' statistics alone give an error of 0.017. In our tests this set-up bound two salts with bonds of Cl to O too weakly, by 0.08 eV per atom, and bonds of Cl to F may be alike, so the cohesive energy of NaClO₃ may be too low by about that much."], "uncertainty_of_the_calculation": {"cohesive energy": "0.08 eV per atom"}}}, "run_times": {"this_calculation": ["Quantum ESPRESSO, LDA ground states without and with the KZK finite-size correction (20 atoms, 4×4×4 k-mesh, 420 Ry cutoff): 6.0 min on 32 vCPUs (AMD EPYC)."]}}